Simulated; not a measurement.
{"formula": "SnTaNbO6", "space_group": "P-31c", "property": "band gap", "method": {"name": "HSE06, without phonons or spin–orbit coupling, but for the values that name the coupling", "program": "dft", "known_error": "In our tests on 25 oxides of early transition metals to which it gave 2 to 4 eV, HSE06 missed the measured gap, mostly an edge of absorption, by 0.4 eV on average, and was usually too wide."}, "notes": ["The change that spin–orbit coupling makes to the gap is from HSE06 made self-consistent with it."], "structure": {"cell": {"a": 5.313, "c": 10.316}, "sites": [["Sn", "2b", 0, 0, 0], ["Ta", "2c", "1/3", "2/3", 0.25], ["Nb", "2d", "2/3", "1/3", 0.25], ["O", "12i", 0.0005, 0.3788, 0.1441]], "relaxed_in": "r²SCAN", "starting_structure": "a calculated one from the Alexandria database"}, "values": {"band_gap_eV": 2.4, "gap_type": "indirect", "valence_top_at": "Γ", "conduction_bottom_at": "M", "least_direct_gap_eV": 2.8, "least_direct_gap_at": "Γ", "band_gap_with_spin_orbit_eV": 2.38, "least_direct_gap_with_spin_orbit_eV": 2.77}, "ground_state": {"method": "r²SCAN", "program": "dft", "energy_above_hull_meV_per_atom": 96, "band_gap_eV": 1.68, "band_gap_with_spin_orbit_eV": 1.67, "magnetic_order": "none"}, "run_times": {"this_property": ["HSE06 single point with band energies (18 atoms, 48 k-points, bands at 2 k-points): 25 s on 16 vCPUs (AMD EPYC).", "HSE06 single point (18 atoms, 32 k-points): 14 s on 16 vCPUs (AMD EPYC).", "HSE06+SOC single point (18 atoms, 32 k-points): 94 s on 16 vCPUs (AMD EPYC).", "Together these used 35 vCPU-minutes."]}}